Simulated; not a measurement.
{"formula": "RbNiF3", "space_group": "Pm-3m", "property": "effective masses", "method": {"name": "r²SCAN+U without spin–orbit coupling or phonons, as the bare bands' conductivity masses, averaged over each edge's carriers at 300 K", "program": "The DFT code and BoltzTraP2 26.3.1"}, "notes": ["The distance to the next band is the least at one k-point, among the states within 0.1 eV of the edge.", "The moments are held in their order, which a real crystal may have lost at 300 K. Another order, even of nearly the same energy, can halve or double a heavy mass.", "These masses can depend strongly on the U, and with the same U two codes differed by a quarter in one of our tests. Real carriers in such a crystal may hop as small polarons, which are left out.", "The remaining notes are on the crystal's structure and ground state.", "In our tests on five chlorides and bromides, the gap in r²SCAN with a U was up to 1.5 eV too narrow. We have tested no fluoride, whose gap may be several eV too narrow.", "r²SCAN+U can choose the wrong magnetic order, or give one to a crystal that really has none."], "caution": "Some of these results are doubtful; see the notes after them.", "values": {"electron_mass_mₑ": 2.7, "electron_density_of_states_mass_mₑ": 5.2, "effective_density_of_conduction_states_at_300_K_per_cm3": 3e+20, "distance_to_the_next_conduction_band_of_its_spin_eV": 0.32, "hole_mass_mₑ": 12, "hole_density_of_states_mass_mₑ": 21, "effective_density_of_valence_states_at_300_K_per_cm3": 2.5e+21, "distance_to_the_next_valence_band_of_its_spin_eV": 0.0}, "structure": {"cell": {"a": 4.078}, "sites": [["Rb", "1a", 0, 0, 0], ["Ni", "1b", 0.5, 0.5, 0.5], ["F", "3c", 0, 0.5, 0.5]], "relaxed_in": "r²SCAN+U (U = 2.4 eV on Ni)", "starting_structure": "a calculated one from the Materials Cloud three-dimensional crystals database, as copied in the data set Massive Atomic Diversity"}, "ground_state": {"method": "r²SCAN+U", "program": "dft", "energy_above_hull_meV_per_atom": 0, "magnetic_order": "antiferromagnetic"}, "notes_on_the_results": {"notes": ["Three bands of one spin meet at the valence top.", "HSE06 puts a band edge in another valley, so the masses may differ from these.", "The magnetic cell is twice as large as the crystal's primitive cell. That folds the bands, so the next band can be the same one, brought from another wavevector."], "on_the_method": {"known_error": "We have no test on magnets or on bands as narrow as its holes', whose masses depend strongly on the functional and the U, and whose real carriers often hop as small polarons."}}, "run_times": {"this_property": ["r²SCAN+U single point with band energies (10 atoms, 7×7×7 k-mesh, bands at 20 k-points, spin-polarised): 8 s on 4 vCPUs (AMD EPYC).", "r²SCAN+U single point with band energies, 3 runs (10 atoms, 7×7×7 k-mesh, spin-polarised): from 10 s (bands at 117 k-points) to 16 s (bands at 320 k-points) on 16 vCPUs (AMD EPYC), summing to 39 s.", "BoltzTraP2, band interpolation and Boltzmann transport (10 atoms, 14 bands, 101 irreducible k-points): 9 s on 4 vCPUs (AMD EPYC).", "Together these used 12 vCPU-minutes."]}}